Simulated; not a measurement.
{"title": "Later ligand exchange, on hydroxylated rutile SnO₂(110), with 4.7 terminal OH and 4.7 bridging OH per nm²: first Sn(iPr)(NMe₂)₃ binds at O–H and loses NMe₂ as HNMe₂; and in this step the grafted group loses NMe₂ as HNMe₂ to another O–H", "sort": "later ligand exchange", "process": "Steps of this sort occur in a precursor's half-cycle of atomic layer deposition. These molecules and this surface are one of many combinations that were calculated for comparison, and need not be a working process.", "equation": "O–H* + O–Sn(iPr)(NMe₂)₂* → (O)₂Sn(iPr)(NMe₂)* + HNMe₂", "notation": "A star marks what is bound to the surface. The atoms before a grafted atom count the surface's hydrogens that its ligands have taken, and it may be bonded to more. iPr is isopropyl and NMe₂ is dimethylamido.", "surface": "hydroxylated rutile SnO₂(110), with 4.7 terminal OH and 4.7 bridging OH per nm², carrying the product of O–H* + Sn(iPr)(NMe₂)₃ → O–Sn(iPr)(NMe₂)₂* + HNMe₂. Its Sn atom is bonded to one O of the face's own", "molecules": ["Sn(iPr)(NMe₂)₃, tris(dimethylamido)(isopropyl)tin", "HNMe₂, dimethylamine"], "series": [{"series": "on several surfaces: first Sn(iPr)(NMe₂)₃ binds at X–H and loses NMe₂ as HNMe₂; and in this step the grafted group loses NMe₂ as HNMe₂ to another X–H", "what_changes": "the surface", "here": "hydroxylated rutile SnO₂(110), with 4.7 terminal OH and 4.7 bridging OH per nm²"}, {"series": "on hydroxylated rutile SnO₂(110), with 4.7 terminal OH and 4.7 bridging OH per nm²: first a precursor of Sn binds at O–H and loses NMe₂ as HNMe₂; and in this step the grafted group loses NMe₂ as HNMe₂ to another O–H", "what_changes": "the rest of the precursor", "here": "Sn(iPr)(NMe₂)₃"}, {"series": "on hydroxylated rutile SnO₂(110), with 4.7 terminal OH and 4.7 bridging OH per nm²: Sn(iPr)(NMe₂)₃ loses one NMe₂ after another, the first as it arrives from the gas", "what_changes": "the number of ligands already lost", "here": 1}], "method": {"slab": "The slab was cut from the bulk crystal, with 4 trilayers, of which the lowest 2 are held. Water was split on it, at places that were sought with the learned potential PET-MAD and ranked in r²SCAN+rVV10. Its back has the same ending, which is held too. The cell has r²SCAN+rVV10's own lattice constants. Binding on this face changes with the number of layers. On the bare slab, split water is bound about 0.1 eV (6%) more weakly than with five or six. For this record DFT relaxed all but the 90 held atoms of the slab's 208 (Sn₄₉C₇H₄₂N₂O₁₀₈), in a periodic cell of 11.71 by 11.71 Å at 70° (1.29 nm²) that is 32.5 Å high.", "dft": "Plane-wave PAW DFT in our DFT code, with a cutoff of 540 eV (around which the plane waves fade out), the Γ point alone, Gaussian smearing of 0.01 eV and a dipole correction. Each gas is one molecule in a box, at the same cutoff. Structures were converged on r²SCAN+rVV10's own forces, to 0.03 eV/Å unless a doubt says otherwise, by our optimiser, in which a learned potential only chooses the next point. Each energy is then a single point with a search for lower electronic states, magnetic ones included. The values in HSE06-D3(BJ), rev-vdW-DF2 and RPBE are such single points on r²SCAN+rVV10's structures, and not those methods' own minima or saddles. RPBE has no dispersion term, so can put a state that dispersion binds, as it does a large adsorbed molecule, far too high.", "search": "Paths were searched with the potential PET-MAD (PET-MAD-S 1.6, learned from r²SCAN without spin), with D3(BJ) added. From 22 choices of reacting atoms it relaxed 246 poses with the bonds half made, tried to climb from 34 of them to saddles, and drove the bonds from 20 other starts, and found 25 paths, repeats included. The choices were of these sorts: at an OH bonded to one Sn, with that group's own hydrogen; at an OH bonded to two Sn, with that group's own hydrogen; at an OH bonded to one Sn, with the proton of a neighbour, an OH bonded to two Sn; at an OH bonded to two Sn, with the proton of a neighbour, an OH bonded to two Sn; at an O atom bonded to three Sn, with the proton of a neighbour, an OH bonded to two Sn; at an O atom bonded to three Sn, with the proton of a neighbour, an OH bonded to one Sn. A second learned potential made 187 further searches for saddles. 2 of the lowest paths were then tried in DFT. The record gives one that runs downhill from the gas if there is one, and otherwise the lowest, preferring those without side reactions. A lower path, or another reaction altogether, may exist.", "zero_point_terms": "They are harmonic, from the vibrations of 14 atoms at and around the reacting bonds, with all the others held. Each is for r²SCAN+rVV10's own states, and needn't suit a method whose value is between others. None is given for a value whose free molecule isn't wholly among those atoms.", "warnings": "The optimiser's points go through the program's interface for dynamics, which can warn of a trajectory's energy whenever the search jumps to an unrelated structure. A real change of electronic state at a given structure shows against its single point, and is then listed as a doubt."}, "known_errors": ["This sort of step missed our check against measurements. Against 4 measured apparent activation energies, of silanes with silica's OH and of water with Al–CH₃, with zero-point terms added, r²SCAN+rVV10 was off by 0.27 eV on average (31% of their mean size), and too low in 2. On the same structures the error was 0.26 eV (30%) in HSE06-D3(BJ), 0.28 eV (33%) in rev-vdW-DF2, 0.48 eV (56%) in RPBE. Of 5 differences over 0.3 eV between those cases, r²SCAN+rVV10 had the right sign in 3, and was off by 0.45 eV (55%) on average. One reference was measured in supercritical CO₂, and one is our slope through two measured rates. No barrier of a metal precursor, or on a nitride, was checked. As a rough test of energies, one molecule's ligand exchanges in r²SCAN+rVV10 released this share of a whole cycle's measured heat, which includes the film's condensation: 72% for Al₂O₃.", "In 97 random steps of this kind, searched with one potential, a second search with twice the tries found a path more than 0.1 eV lower, or one with no barrier, in 16, where barriers averaged 0.9 eV. Three slower ones hadn't ended, and neither search can find a mechanism that wasn't among its routes.", "On our structures, mostly of non-metals, VASP's single points repeated 133 of r²SCAN+rVV10's barriers to 0.008 eV on average (1% of their mean size), and 159 reaction energies to 0.012 eV (1%). A finer k-mesh moved such values by under 0.01 eV on average (under 1%), and by 0.17 eV at most.", "Energies are electronic ones, extrapolated to no smearing, with no zero-point, thermal or entropy terms and no spin–orbit coupling. They hold for this slab and coverage, and the slab's size wasn't varied for this case."], "reacting_bonds": {"site_and_mechanism": "at an OH bonded to one Sn, with the proton of a neighbour, an OH bonded to two Sn", "bonds_to_form": ["H166–N201", "Sn180–O171"], "bonds_to_break": ["O162–H166"], "pairs_that_the_search_drew_together": ["H178–O162"], "bonds_free_to_break_or_stay": ["Sn180–N201", "O171–H178"]}, "outcome": "No saddle was found, and the barrier is unknown. It's probably small, as the path reached the product from a minimum with no clear hump.", "values": [{"quantity": "barrier", "definition": "No saddle was found, in r²SCAN+rVV10. The other methods didn't test that.", "eV": null}, {"quantity": "reaction energy", "definition": "The energy of the products apart less that of the surface before the step. It's negative where the step releases energy. The surface after was relaxed from this path's end, and may not be in its lowest form.", "eV": {"r²SCAN+rVV10": 0.25, "HSE06-D3(BJ)": 0.26, "rev-vdW-DF2": 0.2, "RPBE": -0.57}, "agreement": "The slab's 3 methods with dispersion agree on the sign, and span 0.06 eV, or 24% of r²SCAN+rVV10's value. RPBE, without dispersion, has the opposite sign to r²SCAN+rVV10."}, {"quantity": "reaction energy before anything leaves", "definition": "The energy of the path's end less that of the surface before the step.", "eV": {"r²SCAN+rVV10": -0.71, "HSE06-D3(BJ)": -0.63, "rev-vdW-DF2": -0.6, "RPBE": -0.54}, "agreement": "The slab's 3 methods with dispersion agree on the sign, and span 0.11 eV, or 15% of r²SCAN+rVV10's value. RPBE, without dispersion, has the same sign as r²SCAN+rVV10.", "zero_point_term_to_add_eV": {"r²SCAN+rVV10": 0.04}}, {"quantity": "desorption energy of what leaves", "definition": "The energy of the products apart less that of the path's end. It includes the surface's relaxation afterwards, and no barrier to it was searched for.", "eV": {"r²SCAN+rVV10": 0.96, "HSE06-D3(BJ)": 0.9, "rev-vdW-DF2": 0.8, "RPBE": -0.03}, "agreement": "The slab's 3 methods with dispersion agree on the sign, and span 0.16 eV, or 17% of r²SCAN+rVV10's value."}], "notes": ["A separate search over sites and conformers found no product of this equation alone that lies more than 0.05 eV below this path's."], "states": {"about": "All of these are r²SCAN+rVV10's, unless a key names another method. An atom's number is its place in the cell, and a bonded neighbour is any atom within about 1.3 times the sum of the covalent radii, which at a saddle can be a mere contact. Energies count from the surface before the step, with any arriving gas far away. Stiff vibrations are the harmonic ones above 1300 cm⁻¹, of the atoms around the reacting bonds alone. A slab's gap and edges are those of the whole thin slab at its k-points, surface states and underside included, so they aren't the material's own. Where a molecule has no bound empty level, its LUMO is a state of its box. The dipole is the whole cell's, and is positive where its positive end is on top.", "in_order": [{"state": "the surface before the step", "is": "a minimum", "energy_eV": 0.0, "lengths_Å": {"H166–N201": 4.49, "Sn180–O171": 3.78, "O162–H166": 1.01, "H178–O162": 3.11, "Sn180–N201": 2.02, "O171–H178": 0.97}, "stiff_vibrations_per_cm": [2943, 3674], "bonded_neighbours_Å": {"O162": "H166 1.01, Sn149 2.11, Sn147 2.11", "H166": "O162 1.01", "O171": "H178 0.97, Sn142 2.03", "H178": "O171 0.97", "Sn180": "O173 1.97, N201 2.02, N192 2.07, C182 2.16", "N201": "C202 1.45, C200 1.45, Sn180 2.02"}, "bader_charges_e": {"O162": -1.28, "H166": 0.64, "O171": -1.23, "H178": 0.59, "Sn180": 2.03, "N201": -1.26}, "gap_eV": {"r²SCAN+rVV10": 0.36, "HSE06-D3(BJ)": 1.2}, "band_edges_from_the_vacuum_eV": {"r²SCAN+rVV10": {"highest_filled": -4.87, "lowest_empty": -4.51}, "HSE06-D3(BJ)": {"highest_filled": -5.53, "lowest_empty": -4.33}}, "dipole_e_Å": 0.49}, {"state": "the path's start", "is": "no minimum, but the point from which DFT's free relaxation began, as the potential's search placed it", "energy_eV": 0.02, "lengths_Å": {"H166–N201": 1.92, "Sn180–O171": 2.67, "O162–H166": 0.99, "H178–O162": 3.44, "Sn180–N201": 2.12, "O171–H178": 0.97}}, {"state": "the path's end", "is": "a minimum", "energy_eV": -0.71, "lengths_Å": {"H166–N201": 1.05, "Sn180–O171": 2.35, "O162–H166": 1.71, "H178–O162": 3.48, "Sn180–N201": 2.26, "O171–H178": 0.97}, "stiff_vibrations_per_cm": [1334, 1546, 2918, 3670], "bonded_neighbours_Å": {"O162": "Sn147 2.01, Sn149 2.01", "H166": "N201 1.05", "O171": "H178 0.97, Sn142 2.03, Sn180 2.35", "H178": "O171 0.97", "Sn180": "O173 1.97, O171 2.35, N192 2.06, N201 2.26, C182 2.17", "N201": "H166 1.05, C200 1.47, C202 1.48, Sn180 2.26"}, "bader_charges_e": {"O162": -1.27, "H166": 0.5, "O171": -1.27, "H178": 0.6, "Sn180": 2.08, "N201": -1.15}, "gap_eV": {"r²SCAN+rVV10": 0.41, "HSE06-D3(BJ)": 1.28}, "dipole_e_Å": 0.72}, {"state": "the surface after the step", "is": "a minimum", "lengths_Å": {"Sn180–O171": 2.08, "H178–O162": 1.68, "O171–H178": 1.01}, "stiff_vibrations_per_cm": [2850], "bonded_neighbours_Å": {"O162": "Sn147 2.02, Sn149 2.02", "O171": "H178 1.01, Sn180 2.08, Sn142 2.10", "H178": "O171 1.01", "Sn180": "O173 1.97, O171 2.08, N192 2.01, C182 2.16"}, "bader_charges_e": {"O162": -1.27, "O171": -1.28, "H178": 0.64, "Sn180": 2.05}, "gap_eV": {"r²SCAN+rVV10": 0.64, "HSE06-D3(BJ)": 1.51}, "band_edges_from_the_vacuum_eV": {"r²SCAN+rVV10": {"highest_filled": -5.2, "lowest_empty": -4.56}, "HSE06-D3(BJ)": {"highest_filled": -5.87, "lowest_empty": -4.36}}, "dipole_e_Å": 0.46}, {"state": "the leaving gas", "is": "a molecule of C₂H₇N", "lengths_Å": {"H166–N201": 1.01}, "stiff_vibrations_per_cm": [1477, 3517], "bonded_neighbours_Å": {"H166": "N201 1.01", "N201": "H166 1.01, C202 1.45, C200 1.45"}, "bader_charges_e": {"H166": 0.34, "N201": -1.03}, "homo_lumo_gap_eV": {"r²SCAN+rVV10": 5.15, "HSE06-D3(BJ)": 5.6}}]}, "structures": {"about": "Positions in Å of the reacting groups and the atoms that hold them, with the vacuum along +z. The slab is periodic in its plane, so two bonded atoms may be printed a cell apart. The minima and saddles are r²SCAN+rVV10's.", "the path's start": "Sn142 15.00 6.45 18.49; Sn147 14.38 10.14 18.42; Sn149 11.76 8.30 18.44; O162 13.10 9.21 19.78; H166 13.56 8.79 20.55; O171 14.84 6.51 20.49; O173 17.26 8.83 20.51; H178 14.03 6.04 20.75; Sn180 16.41 7.99 22.07; C182 17.18 5.98 22.45; N192 17.35 9.21 23.48; C200 14.34 10.08 22.77; N201 14.43 8.72 22.26; C202 13.50 7.87 22.98; H203 14.57 10.16 23.85; H204 13.32 10.45 22.63; H205 15.01 10.74 22.22; H206 13.56 6.84 22.62; H207 13.66 7.87 24.07; H208 12.47 8.21 22.81", "the path's end": "Sn142 15.00 6.46 18.47; Sn147 14.34 10.10 18.47; Sn149 11.81 8.32 18.50; O162 13.14 9.15 19.76; H166 13.92 8.67 21.20; O171 14.95 6.57 20.50; O173 17.24 8.72 20.48; H178 14.22 6.01 20.80; Sn180 16.39 7.73 21.95; C182 17.06 5.72 22.42; N192 17.19 8.90 23.44; C200 14.33 10.02 22.68; N201 14.33 8.64 22.16; C202 13.44 7.79 22.98; H203 14.71 10.03 23.70; H204 13.31 10.41 22.66; H205 14.95 10.65 22.05; H206 13.37 6.79 22.55; H207 13.81 7.73 24.00; H208 12.43 8.22 22.99"}, "run_times": ["search for the lowest product with the learned potential PET-MAD and D3(BJ), 2 runs (208 to 218 atoms): 923 to 1,695 s each on 16 vCPUs (AMD EPYC, Intel Xeon).", "first guesses at the step's saddles with the learned potential PET-MAD and D3(BJ), 2 runs (208 to 218 atoms): 1,006 to 1,161 s each on 16 vCPUs (AMD EPYC, Intel Xeon).", "relaxations with a learned potential, and not DFT, 2 runs (198 to 208 atoms): 32 to 62 s each on one shared H100.", "checks of the proposed structures with the learned potential PET-MAD and D3(BJ), 3 runs (208 to 218 atoms): 96 to 838 s each on 8 vCPUs (AMD EPYC, Intel Xeon).", "r²SCAN+rVV10 relaxation in our DFT code, with the learned potential PET-MAD choosing the steps, 12 runs (180 to 208 atoms): 51 to 264 s each on 16 vCPUs (AMD EPYC, Intel Xeon).", "r²SCAN+rVV10 single point in our DFT code, with a search for lower electronic states, 14 runs (180 to 208 atoms): 71 to 498 s each on 16 vCPUs (AMD EPYC, AMD EPYC 9755, Intel Xeon).", "r²SCAN+rVV10 relaxation of a molecule in our DFT code, with the learned potential PET-MAD choosing the steps (38 atoms): 47 s on 16 vCPUs (AMD EPYC).", "r²SCAN+rVV10 single point of a molecule in our DFT code, with a search for lower electronic states (38 atoms): 33 s on 16 vCPUs (AMD EPYC).", "search for the step's paths with the learned potential PET-MAD and D3(BJ) (208 atoms): 11,552 s on 16 vCPUs (AMD EPYC).", "searches for saddles and their ends with a learned potential, and not DFT, 3 runs (208 atoms): 53 to 625 s each on one shared H100.", "turning groups about their bonds, with no energies: 5 s on 4 vCPUs (AMD EPYC).", "r²SCAN+rVV10 search for saddles and their ends in our DFT code, with the learned potential PET-MAD choosing the steps (208 atoms): 4,957 s on 16 vCPUs (Intel Xeon).", "r²SCAN+rVV10 relaxation of a molecule in our DFT code, with the learned potential PET-MAD choosing the steps, 2 runs (10 atoms): 24 to 26 s each on 8 vCPUs (AMD EPYC).", "r²SCAN+rVV10 single point of a molecule in our DFT code, with a search for lower electronic states, 2 runs (10 atoms): 25 to 28 s each on 8 vCPUs (AMD EPYC, AMD EPYC 9755).", "rev-vdW-DF2 single point of a molecule in our DFT code, with a search for lower electronic states (10 atoms): 20 s on 8 vCPUs (AMD EPYC).", "RPBE single point of a molecule in our DFT code, with a search for lower electronic states (10 atoms): 13 s on 8 vCPUs (AMD EPYC).", "HSE06-D3(BJ) single point of a molecule in our DFT code, with a search for lower electronic states (10 atoms): 24 s on 8 vCPUs (AMD EPYC).", "rev-vdW-DF2 single point in our DFT code, with a search for lower electronic states (208 atoms): 316 s on 16 vCPUs (AMD EPYC).", "RPBE single point in our DFT code, with a search for lower electronic states (208 atoms): 109 s on 16 vCPUs (AMD EPYC).", "HSE06-D3(BJ) single point in our DFT code, with a search for lower electronic states (208 atoms): 25 s on one H100.", "rev-vdW-DF2 single points on 2 structures in our DFT code, with a search for lower electronic states (208 atoms): 222 s on 16 vCPUs (Intel Xeon).", "RPBE single points on 2 structures in our DFT code, with a search for lower electronic states (208 atoms): 274 s on 16 vCPUs (Intel Xeon).", "HSE06-D3(BJ) single points on 2 structures in our DFT code, with a search for lower electronic states (208 atoms): 47 s on one H100.", "r²SCAN+rVV10 force constants by finite differences in our DFT code, 3 runs (198 to 208 atoms): 1,046 to 2,243 s each on 16 vCPUs (AMD EPYC, Intel Xeon, Intel Xeon 6975P-C).", "r²SCAN+rVV10 force constants by finite differences in our DFT code (10 atoms): 73 s on 8 vCPUs (AMD EPYC)."]}